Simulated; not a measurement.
{"formula": "CuAlGe2S6", "space_group": "C2/c", "property": "Bader charges", "method": {"name": "r²SCAN, with Bader's analysis of the density", "program": "our DFT code", "known_error": "In our tests on over 100 crystals, our DFT code's and VASP's mean charges of an element differed by 0.01 e in the median, and by about 0.3 e at most, in perchlorates, where our DFT code's match a calculation with all the electrons."}, "notes": ["Sites are numbered by element in the order of the structure's list, and are given only where an element's atoms differ by 0.05 e or more.", "A Bader charge is not an oxidation state: in a salt it's usually smaller, and in an alloy it also counts how the atoms share the space.", "Our own script averages the atoms' charges, and gives any maximum of the density on a bond between two like atoms of a non-metal or metalloid to those atoms.", "The remaining notes are on the crystal's structure and ground state.", "r²SCAN puts Cu's and Ag's filled d levels too high, so such a compound's gap is typically 0.6 to 1.1 eV too narrow, and can close."], "values": {"mean_charges_e": {"Cu": 0.59, "Al": 2.34, "Ge": 1.41, "S": -0.96}, "charges_of_unlike_sites_e": {"S1": -1.05, "S2": -1.1, "S3": -0.73}, "mean_basin_volumes_Å3": {"Cu": 14.2, "Al": 5.4, "Ge": 13.3, "S": 29.2}}, "structure": {"cell": {"a": 12.446, "b": 12.949, "c": 6.071, "beta": 115.03}, "sites": [["Cu", "4e", 0, 0.2146, 0.25], ["Al", "4e", 0, 0.8058, 0.25], ["Ge", "8f", 0.2113, 0.4176, 0.8081], ["S", "8f", 0.095, 0.096, 0.0898], ["S", "8f", 0.1283, 0.2684, 0.625], ["S", "8f", 0.1469, 0.4361, 0.0975]], "relaxed_in": "r²SCAN", "starting_structure": "a calculated one from the Alexandria database"}, "ground_state": {"method": "r²SCAN", "program": "our DFT code", "energy_above_hull_meV_per_atom": 95, "magnetic_order": "none"}, "run_times": {"this_property": ["Our DFT code, r²SCAN single point with Bader charges (20 atoms, 90 k-points): 21 s on 16 vCPUs (AMD EPYC)."]}}